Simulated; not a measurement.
{"formula": "Zn(N3)2", "space_group": "P2_1/c", "property": "point defect", "of": {"defect": "O on N's site", "site": ["N", "4e", 0.1604, 0.5378, 0.6741]}, "method": {"name": "r²SCAN+rVV10 supercell at one k-point, searched from several starting structures in PBEsol, corrected for its size, and set against HSE06's band edges", "program": "VASP 6.6.1, with our DFT code for the band edges and the permittivity, and pydefect 0.10.1 for the correction", "known_error": "Twenty donors' levels were 0.15 eV from measured ones on average, but the seven deeper than 0.1 eV were 0.4 off and the worst 1.4; formation energies were 0.5 eV off for Schottky and Frenkel pairs, nearly all in halides, and a like calculation of neutral oxygen vacancies was 0.8 eV off."}, "notes": ["The remaining notes are on the crystal's structure and ground state.", "r²SCAN makes azides too stable beside N₂. So an azide can seem stable though the real one would release energy by giving off N₂.", "The gap in r²SCAN+rVV10 is typically 20 to 30% too narrow, by our tests."], "caution": "Some of these results are doubtful; see the notes after them.", "values": {"host_band_gap_eV": 4.91, "stable_charges": [1, -1], "transition_levels": [{"charges": "+1/-1", "above_valence_band_eV": 1.68, "below_conduction_band_eV": 3.22}], "formation_energy_with_fermi_level_at_valence_band_top_eV": {"+1": 0.25, "0": 2.2, "-1": 3.61}, "formation_energy_with_fermi_level_in_mid_gap_eV": 1.16, "growth_for_these_energies": {"chemical_potentials_from_elements_at_0_K_eV": {"O": -3.21, "N": 0.0}, "in_equilibrium_with": ["the phases into which the crystal would decompose, in its place", "solid Zn₃N₂ from the Materials Project", "solid ZnO from the Materials Project"]}}, "structure": {"cell": {"a": 3.433, "b": 16.053, "c": 7.275, "beta": 111.31}, "sites": [["Zn", "4e", 0.0558, 0.0847, 0.1026], ["N", "4e", 0.1604, 0.5378, 0.6741], ["N", "4e", 0.1965, 0.74, 0.6392], ["N", "4e", 0.2962, 0.7016, 0.2324], ["N", "4e", 0.3633, 0.0961, 0.5355], ["N", "4e", 0.3938, 0.6386, 0.3318], ["N", "4e", 0.4065, 0.5677, 0.8233]], "relaxed_in": "r²SCAN+rVV10", "starting_structure": "a calculated one from the Materials Project"}, "ground_state": {"method": "r²SCAN+rVV10", "program": "our DFT code", "energy_above_hull_meV_per_atom": 405, "magnetic_order": "none"}, "notes_on_the_results": {"notes": ["Charges from +1 to −1 were calculated, in a supercell of 112 atoms whose images lie 9.1 Å apart. There, at one mean-value k-point, away from Γ, VASP relaxed eleven defect structures with PBEsol, and then, with r²SCAN+rVV10, the best at each charge that the defect held. A relaxation stops, often at its first step in the second functional, once it is predicted to gain under 4 meV more in the first or 8 meV in the second, and that gain is counted. One that runs out of steps may have up to 50 meV left. The size correction (after Kumagai and Oba) uses a static permittivity of 3.7 to 7.2 by axis. Of three sites it is on the one that is lowest at a charge of +1, by 0.76 and 4.41 eV in PBEsol. Its other charges were started only there, and on another site its levels may differ. Of the six sites that N has, only three were calculated.", "Aligned by the mean electrostatic potential, HSE06's valence-band top lies 0.51 eV below r²SCAN+rVV10's, and its conduction-band bottom 0.52 eV above r²SCAN+rVV10's, whose gap is 3.88 eV with the supercell's settings. Unless it is said below, a deep level stays put while those edges move, so its depth changes by that edge's shift.", "The level (+1/−1) takes more than one electron at once (negative U), and there the charge 0 lies 0.27 eV higher.", "At a charge of +1, it has 1 N at 1.20 Å, where N had 1 N at 1.21 Å, and 2 Zn atoms have moved 0.8 to 0.9 Å away from the defect's site. At a charge of −1, it has 3 Zn at 1.87 to 2.01 Å, where N had 1 N at 1.21 Å and 2 Zn at 2.03 Å (of which 1 N is now 2.87 Å away), and lies 1.4 Å off the site.", "By these energies the crystal can't form from N₂ at 1000 K and 1 bar (−1.03 eV for N), so, of the growths that its competing phases allow, the one that needs the least of that gas is taken, whether or not it is the best. These energies put the crystal 370 meV per atom above its competing phases of other formulas, so it is taken as level with them, which narrows the chemical potentials' range or fixes them.", "At a charge of +1 the defect can capture an electron from the conduction-band bottom, which frees 2.95 eV. Its luminescence isn't settled, since with the atoms held the charge of 0 didn't stay on the defect, so these numbers are only for information. The atoms then move, by 12.2 amu^½ Å in mass-weighted distance, and give 2.18 eV to phonons, so the emission peaks at 0.77 eV. Of that relaxation, 0.15 eV is the correction for the cell's size, mostly for the ions' polarisation beyond it. The motion and its forces are only those within the cell. By the forces that set off that motion, the phonons' mean energy is 19 meV, and so the Huang–Rhys factor is 117. That makes the band 0.47 eV wide at half its height in the cold, and 0.81 eV at 300 K. The two states' parabolas cross 0.07 eV up, which is the classical barrier to capture without light. Any error in HSE06's gap passes into these energies. This capture is at the level (+1/0), 1.95 eV above the valence-band top and 2.95 eV below the conduction-band bottom. That isn't among the levels above, since the state at a charge of 0 misses being stable by 0.27 eV where it comes nearest. In that state, with one unpaired electron and 61% of the atoms' spin on one O, it has 2 Zn at 1.92 Å, where N had 1 N at 1.21 Å and 2 Zn at 2.03 Å (of which 1 N is now 2.88 Å away), and lies 1.4 Å off the site.", "With the Fermi level less than 1.29 eV below the conduction-band bottom its energy is below zero, so it would form until it had pushed the Fermi level back. No growth is in equilibrium with so unstable a crystal. Its own atoms' chemical potentials are on average 0.37 eV higher than those that are used, and one element's may be several times that, which would shift the formation energies, but not the levels.", "Only the nearest neighbours are listed, so longer bonds may be left out. HSE06 often makes so wide a gap too narrow, by a few tenths of an eV or, in the widest, by over 2 eV, so levels may lie further from one edge or both than is given, and one just inside the true gap may be missed. The edges' error also passes into the formation energies of charged states, and of those with a shallow or localised carrier."]}, "run_times": {"this_property": ["Our DFT code, r²SCAN single point, 2 runs (28 atoms): 15 s (28 k-points) and 26 s (120 k-points) on 4 vCPUs (Intel Xeon).", "Our DFT code, r²SCAN single point with band energies, 2 runs (28 atoms): 10 s (48 k-points, bands at 4 k-points) and 17 s (28 k-points, bands at 75 k-points) on 16 vCPUs.", "Our DFT code, r²SCAN single point with band energies, 2 runs (28 atoms, 28 k-points): 17 s (bands at 36 k-points) and 17 s (bands at 10 k-points) on 4 vCPUs (Intel Xeon 6975P-C).", "Our DFT code, HSE06 single point with band energies (28 atoms, 18 k-points, bands at 5 k-points): 2.5 min on 16 vCPUs (AMD EPYC).", "Our DFT code, r²SCAN DFPT Γ-point phonons, permittivity and Born charges with their ground state (28 atoms, 28 k-points, further k-points of its own for the field's response): 2.4 min on 4 vCPUs (AMD EPYC 9R45).", "pydefect, finite-size charge corrections, 11 runs: 2 to 4 s each on 4 vCPUs, summing to 31 s.", "Its runs, timed or not, include those on the perfect crystal, and any on an element, but not those behind its hull of competing phases."]}}